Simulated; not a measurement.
{"formula": "Na2SbBr5", "space_group": "C2", "property": "spin–orbit splittings at the band edges", "method": {"name": "r²SCAN with spin–orbit coupling", "program": "dft", "known_error": "In our tests on 11 semiconductors with no atom heavier than tellurium, r²SCAN's split-off energies were typically 5% under the measured ones (in Carrier and Wei, arXiv:cond-mat/0403409), while its gaps are usually too narrow, and its spin splittings have had only one test against measurement (Sakano et al., arXiv:1205.3005)."}, "notes": ["The bands, and so the gap, were made self-consistent with spin–orbit coupling, with no atom moved.", "Coordinates of k are in the reciprocal axes of the conventional cell.", "The remaining notes are on the crystal's structure and ground state.", "The gap of a halide in r²SCAN+rVV10 is typically 25 to 35% too narrow, by our tests."], "values": {"r²SCAN_gap_without_the_coupling_eV": 1.59, "r²SCAN_gap_with_the_coupling_eV": 1.53, "valence_top_at": "near k = (0, 0.49, 0.5)", "conduction_bottom_at": "near k = (0, 0.5, 0)", "valence_spin_splitting_meV": 3, "conduction_spin_splitting_meV": 2}, "structure": {"cell": {"a": 13.133, "b": 5.863, "c": 9.066, "beta": 134.36}, "sites": [["Na", "4c", 0.1904, 0, 0.7846], ["Sb", "2a", 0, 0.0008, 0], ["Br", "2a", 0, 0.4519, 0], ["Br", "4c", 0.0921, 0.9968, 0.3819], ["Br", "4c", 0.2161, 0.5007, 0.8101]], "relaxed_in": "r²SCAN+rVV10", "starting_structure": "a calculated one from the Alexandria database"}, "ground_state": {"method": "r²SCAN+rVV10", "program": "dft", "energy_above_hull_meV_per_atom": 50, "magnetic_order": "none"}, "notes_on_the_results": {"notes": ["Without the coupling, neither edge is a threefold level that lies clear of the other bands, so no split-off energy is given.", "Spins at the valence edge: the band's two branches lie 3.5 meV apart. The edge is a valley away from the k-points at which time reversal makes them meet, so it has no linear coefficient. Of such points the band comes nearest to the edge at the zone-boundary point k = (0.5, 0.5, −0.5), 61 meV lower, near which its branches part by 2αk, with α of 0.08 eV Å roughly along [0 3 −1], under 0.05 roughly along [0 2 3], and next to nothing at right angles to both.", "Spins at the conduction edge: the band's two branches lie 1.5 meV apart. The edge is a valley away from the k-points at which time reversal makes them meet, so it has no linear coefficient."]}, "run_times": {"this_property": ["r²SCAN single point, 2 runs (8 atoms): 13 s (45 k-points) and 30 s (160 k-points) on 4 vCPUs (Intel Xeon).", "r²SCAN single point with band energies (8 atoms, 45 k-points, bands at 108 k-points): 16 s on 16 vCPUs (Intel Xeon).", "r²SCAN single point with band energies, 3 runs (8 atoms, 45 k-points): from 24 s (bands at 44 k-points) to 36 s (bands at 75 k-points) on 4 vCPUs (Intel Xeon), summing to 84 s.", "r²SCAN+SOC single point with band energies (8 atoms, 45 k-points, with a search for the band edges over many further k-points): 40 s on 16 vCPUs (Intel Xeon).", "Together these used 23 vCPU-minutes."]}}